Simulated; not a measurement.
{"formula": "Y6AuSe2S3", "space_group": "C2/m", "property": "relaxed structure and formation energy", "method": {"name": "r²SCAN", "program": "our DFT code", "known_error": "On compounds other than oxides and halides in our tests, it missed measured formation enthalpies by 0.06 eV per atom and volumes by 1.6% on average. Its competing phases and elements may have used any of our builds. Put on one zero, their energies agreed within 0.13 meV per atom in nine of ten, but about one magnetic run in fifty ended in another state."}, "notes": ["A learned potential took the relaxation's first steps, and DFT finished it. No distortion of lower symmetry was looked for, except any that an order of spins or orbitals brings, so the crystal may be unstable against one.", "The values with spin–orbit coupling rest on a further run, with no atom moved. All the others leave it out. In our tests on six compounds, our DFT code and VASP differed by 0.01 eV per atom on average in the coupling's effect on the formation energy.", "The hull is built from a list of measured and predicted phases of these elements, in the same method. Most of those were relaxed by a learned potential and then loosely by DFT, which in a few left the potential's cell as it was.", "In our tests the cohesive energies of 22 transition metals missed by 0.4 eV per atom on average, and a compound carries its elements' errors in proportion.", "The states at the Fermi level are averaged over about 0.1 eV.", "A label such as Y1 counts that element's sites, in the structure's order.", "The formation energy is relative to hcp Y (ferromagnetic in r²SCAN, unlike the real metal; the moments lower that metal by about 40 meV per Y atom), fcc Au, trigonal Se and orthorhombic S₈.", "Our list of phases has no other structure of this formula, so none was compared."], "values": {"formation_energy_eV_per_atom": -1.97, "energy_above_hull_meV_per_atom": 8, "cohesive_energy_eV_per_atom": 5.47, "band_gap_eV": 0.0, "states_at_fermi_level_per_eV_per_atom": 0.37, "unenhanced_sommerfeld_coefficient_mJ_per_K2_per_mol_of_atoms": 0.87, "density_g_per_cm3": 5.95, "volume_Å3_per_atom": 22.9, "magnetic_order": "none", "formation_energy_with_spin_orbit_eV_per_atom": -1.982, "band_gap_with_spin_orbit_eV": 0.0, "states_at_fermi_level_with_spin_orbit_per_eV_per_atom": 0.31, "dimensions_of_bonding": 3, "is_polar": false, "nearest_neighbours_Å": {"Y–S": 2.79, "Y–Au": 2.85, "Y–Se": 2.88}, "neighbours": {"Y1": "3 S at 2.82 Å, 1 Au at 2.86 Å and 2 Se at 2.89 Å", "Y2": "3 S (2 at 2.79 and 1 at 2.80 Å), 1 Au at 2.85 Å and 2 Se at 2.88 and 2.89 Å", "Au": "6 Y (4 at 2.85 and 2 at 2.86 Å) [octahedron]", "Se": "6 Y (2 at 2.88 and 4 at 2.89 Å)", "S1": "6 Y (4 at 2.80 and 2 at 2.82 Å)", "S2": "6 Y (4 at 2.79 and 2 at 2.82 Å)"}, "shortest_distances_of_other_pairs_Å": {"Y–Y": 3.85}, "lowest_mixture_of_other_formulas": [{"formula": "YS", "space_group": "Fm-3m", "share_of_atoms": 0.5, "formation_energy_eV_per_atom": -2.264, "structure_is_from": "the Materials Project"}, {"formula": "Y6AuSe5", "space_group": "C2/m", "share_of_atoms": 0.4, "formation_energy_eV_per_atom": -1.874, "structure_is_from": "Alexandria"}, {"formula": "YAu", "space_group": "Cmcm", "share_of_atoms": 0.1, "formation_energy_eV_per_atom": -0.957, "structure_is_from": "the Materials Project"}], "energy_above_that_mixture_meV_per_atom": 8}, "structure": {"cell": {"a": 6.964, "b": 12.066, "c": 6.939, "beta": 109.5}, "sites": [["Y", "4i", 0.2421, 0, 0.7382], ["Y", "8j", 0.2497, 0.335, 0.7418], ["Au", "2a", 0, 0, 0], ["Se", "4g", 0, 0.3347, 0], ["S", "2d", 0, 0.5, 0.5], ["S", "4h", 0, 0.1712, 0.5]], "relaxed_in": "r²SCAN", "before_relaxation": {"source": "a calculated one from the Alexandria database", "space_group": "C2/m", "cell": {"a": 6.963, "b": 12.075, "c": 6.967, "beta": 109.47}, "sites": [["Y", "4i", 0.2448, 0, 0.7343], ["Y", "8j", 0.2463, 0.3326, 0.7378], ["Au", "2a", 0, 0, 0], ["Se", "4g", 0, 0.3348, 0], ["S", "2d", 0, 0.5, 0.5], ["S", "4h", 0, 0.1693, 0.5]]}}, "notes_on_the_results": {"notes": ["Through its 2 Se and 3 S, each Y shares edges with 8 Y, and corners with 9 Y (Y–S/Se–Y 90 to 180°). That count leaves out Au.", "No lower state came from starting with parallel spins. The first, coarse run had moments, which died in the relaxation."]}, "run_times": {"relaxation_and_ground_state": ["The learned potential PET-MAD, first guess at the structure, which DFT may not use (12 atoms): 10 s on 4 vCPUs (Intel Xeon).", "Our DFT code, r²SCAN single point, 2 runs (12 atoms): 13 s (5×5×5 k-mesh, light settings) and 19 s (36 k-points, spin-polarised) on 4 vCPUs (AMD EPYC).", "Our DFT code, r²SCAN single point, 3 runs (12 atoms): from 10 s (5×5×5 k-mesh, spin-polarised, light settings) to 12 s (288 k-points) on 16 vCPUs (AMD EPYC), summing to 34 s.", "Our DFT code, r²SCAN relaxation (12 atoms, 135 k-points, spin-polarised, 5 steps): 43 s on 16 vCPUs (AMD EPYC).", "Our DFT code, r²SCAN single point with band energies (12 atoms, 192 k-points, bands at 272 k-points): 20 s on 16 vCPUs (AMD EPYC).", "Our DFT code, r²SCAN single point with density of states (12 atoms, 80 k-points, 640-point k-mesh for the density of states): 13 s on 16 vCPUs (AMD EPYC).", "Our DFT code, r²SCAN+SOC single point with density of states (12 atoms, 80 k-points, 640-point k-mesh for the density of states): 50 s on 16 vCPUs (AMD EPYC).", "Together these used 45 vCPU-minutes."]}}